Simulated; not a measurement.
{"formula": "MgScRhO4", "space_group": "Imma", "property": "elastic stiffness", "method": {"name": "r²SCAN, from the stresses under strains of about 1% with the atoms relaxed, at 0 K", "program": "dft", "known_error": "In our tests of r²SCAN on semiconductors and insulators without moments, the bulk modulus was typically 6% from the measured one (167 crystals), and the shear modulus 4%, mostly too high (57)."}, "notes": ["The constants are the independent ones, in Voigt's notation, with x along a and y in the plane of a and b.", "The first three moduli are a polycrystal's, as Hill's means of Reuss's and Voigt's bounds, and they give the sound speeds and the Debye temperature. The hydrostatic bulk modulus is a single crystal's, in the limit of zero pressure. The minimum conductivity is Cahill's estimate of what vibrations alone would carry in the same solid fully disordered, at high temperature, and isn't the crystal's.", "An elastically stable crystal can still have unstable vibrations.", "The remaining notes are on the crystal's structure and ground state.", "In our tests on compounds of Rh, Ir, Pd, Pt or Au with oxygen or a halogen, the gap in r²SCAN was typically 30 to 50% narrower than HSE06's, which may itself be too wide."], "values": {"bulk_modulus_GPa": 167, "shear_modulus_GPa": 59.3, "young_modulus_GPa": 159, "poisson_ratio": 0.34, "elastically_stable": true, "elastic_constants_GPa": {"C11": 295, "C12": 115, "C13": 126, "C22": 291, "C23": 146, "C33": 183, "C44": 60.2, "C55": 63.8, "C66": 58.4}, "density_g_per_cm3": 4.92, "hydrostatic_bulk_modulus_GPa": 164, "bulk_modulus_bounds_GPa": [164, 171], "shear_modulus_bounds_GPa": [56.6, 62.0], "universal_anisotropy_index": 0.52, "bulk_over_shear_modulus": 2.83, "young_moduli_along_x_y_z_GPa": [207, 173, 91.1], "linear_compressibilities_along_x_y_z_per_TPa": [1.43, 1.04, 3.64], "longitudinal_sound_speed_km_per_s": 7.08, "transverse_sound_speed_km_per_s": 3.47, "mean_sound_speed_km_per_s": 3.9, "debye_temperature_K": 516, "minimum_lattice_thermal_conductivity_W_per_m_K": 1.5}, "structure": {"cell": {"a": 6.171, "b": 6.168, "c": 8.376}, "sites": [["Mg", "4e", 0, 0.25, 0.6334], ["Sc", "4c", 0.25, 0.25, 0.25], ["Rh", "4a", 0, 0, 0], ["O", "8h", 0, 0.0215, 0.2471], ["O", "8i", 0.2249, 0.25, 0.9969]], "relaxed_in": "r²SCAN", "starting_structure": "a calculated one from the Alexandria database"}, "ground_state": {"method": "r²SCAN", "program": "dft", "energy_above_hull_meV_per_atom": 9, "magnetic_order": "none"}, "run_times": {"this_property": ["r²SCAN relaxation in a fixed cell for the elastic constants, 7 runs (14 atoms, 5×5×5 k-mesh): from 6 s (1 step) to 20 s (4 steps) on 16 vCPUs (AMD EPYC), summing to 88 s."]}}